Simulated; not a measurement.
{"formula": "Ba4Zr3O10", "space_group": "I4/mmm", "property": "point defect", "of": {"defect": "Nb on Zr's site", "site": ["Zr", "2a", 0, 0, 0]}, "method": {"name": "r²SCAN supercell at one k-point, searched from several starting structures in PBEsol, relaxed in VASP, given its energies by single points in our DFT code, corrected for its size, and set against HSE06's band edges", "program": "VASP 6.6.1 for the supercells' structures, with our DFT code for their energies, our DFT code for the band edges and the permittivity, and pydefect 0.10.1 for the correction", "known_error": "Twenty donors' levels were 0.15 eV from measured ones on average, but the seven deeper than 0.1 eV were 0.4 off and the worst 1.4; formation energies were 0.5 eV off for Schottky and Frenkel pairs, nearly all in halides, and a like calculation of neutral oxygen vacancies was 0.8 eV off. All those tests but the oxygen vacancies' had VASP's energies for the supercells, and not our DFT code's. The cells weren't relaxed again in our DFT code, which would usually change the energies only slightly."}, "notes": ["Each charge's spin was chosen at a k-point that splits degenerate levels, and in PBEsol unless another came close there, so a higher one may be the true one. Only the nearest neighbours are listed, so longer bonds may be left out. HSE06 often makes so wide a gap too narrow, by a few tenths of an eV or, in the widest, by over 2 eV, so levels may lie further from one edge or both than is given, and one just inside the true gap may be missed. The edges' error also passes into the formation energies of charged states, and of those with a shallow or localised carrier.", "The remaining notes are on the crystal's structure and ground state.", "The gap in r²SCAN is typically 20 to 30% too narrow, by our tests."], "caution": "Some of these results are doubtful; see the notes after them.", "structure": {"cell": {"a": 4.204, "c": 30.258}, "sites": [["Ba", "4e", 0, 0, 0.2963], ["Ba", "4e", 0, 0, 0.4311], ["Zr", "2a", 0, 0, 0], ["Zr", "4e", 0, 0, 0.1399], ["O", "4c", 0, 0.5, 0], ["O", "4e", 0, 0, 0.0695], ["O", "4e", 0, 0, 0.2089], ["O", "8g", 0, 0.5, 0.139]], "relaxed_in": "r²SCAN", "starting_structure": "a calculated one from the Alexandria database"}, "values": {"host_band_gap_eV": 4.69, "stable_charges": [1, 0], "further_charges_may_be_stable": true, "transition_levels": [{"charges": "+1/0", "above_valence_band_eV": null, "below_conduction_band_eV": null}], "formation_energy_with_fermi_level_at_valence_band_top_eV": {"+1": -3.78, "0": null, "-1": 4.9, "-2": 9.55}, "formation_energy_with_fermi_level_in_mid_gap_eV": -1.44, "growth_for_these_energies": {"favours_the_defect": "most", "chemical_potentials_from_elements_at_0_K_eV": {"Nb": -0.64, "Zr": -3.05}, "in_equilibrium_with": ["solid Ba₃Zr₂O₇ from the Materials Project", "solid BaNbO₃ from the Materials Project"]}, "unpaired_electrons": {"+1": 0, "0": 1}}, "ground_state": {"method": "r²SCAN", "program": "our DFT code", "energy_above_hull_meV_per_atom": 0, "magnetic_order": "none"}, "notes_on_the_results": {"notes": ["Charges from +1 to −3 were calculated, in a supercell of 85 atoms whose images lie 9.4 Å apart. There, at one mean-value k-point, away from Γ, VASP relaxed 19 defect structures with PBEsol, and then, with r²SCAN, the best at each charge that the defect held. A relaxation stops, often at its first step in the second functional, once it is predicted to gain under 4 meV more in the first or 8 meV in the second, and that gain is counted. One that runs out of steps may have up to 50 meV left. The size correction (after Kumagai and Oba) uses a static permittivity of 28 to 47 by axis. Of two sites it is on the one that is lowest at a charge of +1, by 0.01 eV in PBEsol. Its other charges were started only there, and on another site its levels may differ.", "Aligned by the mean electrostatic potential, HSE06's valence-band top lies 0.72 eV below r²SCAN's, and its conduction-band bottom 0.28 eV above r²SCAN's, whose gap is 3.69 eV with the supercell's settings. Unless it is said below, a deep level stays put while those edges move, so its depth changes by that edge's shift.", "The formation energies and levels are from single points in our DFT code with r²SCAN, at the same k-point, on the structures that VASP relaxed: the perfect cell's and the defect's at charges of +1, 0, −1, −2 and −3, and also as the trapped electron distorts it. The elements' energies are our DFT code's too, as the chemical potentials are. The structures, the spins, the orbitals that decide which states count and the relaxation that follows a capture are VASP's. So are r²SCAN's own gap and band edges above.", "It isn't known whether the defect can turn negative.", "At a charge of +1, it has 6 O at 2.01 to 2.04 Å, where Zr had 6 O at 2.10 Å. At a charge of 0 the defect has the localised electron. 74% of its orbital is on one Nb. The Nb's 6 bonds to O, of 2.01 to 2.04 Å, lengthen by between 0.00 and 0.08 Å.", "The following capture's numbers are only for information, and aren't settled, since the energy of one of its two charges isn't. At a charge of 0 the defect can capture a hole from the valence-band top, which frees 3.74 eV. The atoms then move, by 1.7 amu^½ Å in mass-weighted distance, and give 0.85 eV to phonons, so the emission peaks at 2.89 eV. Of that relaxation, 0.33 eV is the correction for the cell's size, mostly for the ions' polarisation beyond it. The motion and its forces are only those within the cell. By the forces that set off that motion, the phonons' mean energy is 78 meV, and so the Huang–Rhys factor is 11. That makes the band 0.61 eV wide at half its height in the cold, and 0.64 eV at 300 K. The two states' parabolas cross 2.5 eV up, which is the classical barrier to capture without light. Any error in HSE06's gap passes into these energies.", "Where Nb has a partly filled d or f shell, its levels are less sure, since r²SCAN misplaces such a shell. At a charge of −3 a state with two unpaired electrons lay lowest in PBEsol, but had some of its charge in a band. So the one that was kept, with no unpaired electrons, may be an excited state, and that charge more stable than it seems.", "At a charge of 0 the electron settles deeply on Nb, whose empty d levels r²SCAN may put far too low, so that charge's energy and levels aren't settled.", "These numbers aren't settled, and are only for information. With the Fermi level at the valence-band top, the formation energy came out at −0.04 eV at a charge of 0. A localised carrier's energy is from an orbital of the distorted cell without it, and moves with its band edge from r²SCAN to HSE06. Counted from the valence-band top, the runs put the level (+1/0) at 3.74 eV.", "O₂ is taken as no richer than at 1000 K and 1 bar, and all else is at 0 K. With the Fermi level less than 3.78 eV above the valence-band top its energy is below zero, so it would form until it had pushed the Fermi level back."]}, "run_times": {"this_property": ["Our DFT code, r²SCAN single point, 8 runs: from 16 s (17 atoms, 49 k-points) to 3.1 min (85 atoms, 1 k-point, spin-polarised, charged cell) on 4 vCPUs (Intel Xeon), summing to 11 min.", "Our DFT code, HSE06 single point with band energies (17 atoms, 25 k-points, bands at 3 k-points): 31 s on 16 vCPUs (AMD EPYC).", "Our DFT code, r²SCAN single point with band energies (17 atoms, 81 k-points, bands at 4 k-points): 5 s on 16 vCPUs (AMD EPYC).", "Our DFT code, r²SCAN single point with band energies (17 atoms, 81 k-points, bands at 15 k-points): 33 s on 4 vCPUs (Intel Xeon).", "Our DFT code, r²SCAN DFPT Γ-point phonons, permittivity and Born charges with their ground state (17 atoms, 49 k-points, further k-points of its own for the field's response): 30 s on 16 vCPUs (AMD EPYC).", "pydefect, finite-size charge corrections, 31 runs: 2 to 8 s each on 4 vCPUs, summing to 96 s.", "Its runs, timed or not, include those on the perfect crystal, and any on an element, but not those behind its hull of competing phases."]}}